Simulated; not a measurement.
{"formula": "C15H13N3O2", "space_group": "P-1", "property": "effective masses", "method": {"name": "r²SCAN+rVV10 without spin–orbit coupling or phonons, as the bare bands' conductivity masses, averaged over each edge's carriers at 300 K", "program": "The DFT code and BoltzTraP2 26.3.1"}, "notes": ["A carrier's mass is the harmonic mean over directions.", "The distance to the next band is the least at one k-point, among the states within 0.1 eV of the edge.", "A density-of-states mass gives the effective density of states at 300 K, and can lie under the conductivity mass where a band isn't parabolic.", "Values are capped at 50 mₑ. A heavier mass is only rough, and the interpolation's noise can make it far too light.", "Coordinates of k are in the reciprocal axes of the conventional cell.", "The remaining notes are on the crystal's structure and ground state.", "In a crystal of molecules, the gap in r²SCAN+rVV10 was typically 35 to 45% narrower than by G₀W₀ in our tests."], "structure": {"cell": {"a": 6.506, "b": 8.821, "c": 11.244, "alpha": 103.58, "beta": 102.76, "gamma": 93.43}, "sites": [["C", "2i", 0.0089, 0.4565, 0.2992], ["C", "2i", 0.1402, 0.7668, 0.8735], ["C", "2i", 0.2043, 0.0106, 0.881], ["C", "2i", 0.2306, 0.7718, 0.1001], ["C", "2i", 0.2288, 0.1537, 0.8511], ["C", "2i", 0.2407, 0.8956, 0.4136], ["C", "2i", 0.2514, 0.0051, 0.008], ["C", "2i", 0.2784, 0.8507, 0.5264], ["C", "2i", 0.3002, 0.2886, 0.9492], ["C", "2i", 0.3208, 0.1383, 0.1064], ["C", "2i", 0.34, 0.8256, 0.3213], ["C", "2i", 0.3445, 0.2809, 0.0746], ["C", "2i", 0.4169, 0.7398, 0.5458], ["C", "2i", 0.4804, 0.7161, 0.3392], ["C", "2i", 0.4803, 0.3254, 0.5468], ["H", "2i", 0.0326, 0.5836, 0.3158], ["H", "2i", 0.0563, 0.5546, 0.8966], ["H", "2i", 0.0924, 0.5757, 0.6431], ["H", "2i", 0.1626, 0.4141, 0.3271], ["H", "2i", 0.1376, 0.9842, 0.3962], ["H", "2i", 0.1922, 0.1586, 0.7533], ["H", "2i", 0.2007, 0.9001, 0.6], ["H", "2i", 0.3204, 0.402, 0.9288], ["H", "2i", 0.3539, 0.1326, 0.2034], ["H", "2i", 0.37, 0.4101, 0.5312], ["H", "2i", 0.3963, 0.3884, 0.149], ["H", "2i", 0.4442, 0.705, 0.6337], ["H", "2i", 0.4447, 0.3362, 0.7348], ["O", "2i", 0.1882, 0.6323, 0.0863], ["O", "2i", 0.303, 0.8783, 0.2116], ["N", "2i", 0.09, 0.6108, 0.8332], ["N", "2i", 0.1355, 0.863, 0.8004], ["N", "2i", 0.2102, 0.8445, 0.003]], "relaxed_in": "r²SCAN+rVV10", "starting_structure": "a measured one from the Crystallography Open Database"}, "values": {"electron_mass_mₑ": 6.5, "electron_masses_by_direction_mₑ": {"at 25° from a": 3.6, "at 6° from [101]": 6.7, "at 8° from the normal to the ac plane": 26}, "electron_density_of_states_mass_mₑ": 5.5, "effective_density_of_conduction_states_at_300_K_per_cm3": 3.3e+20, "conduction_bottom_at": "zone-boundary point k = (0.5, 0.5, −0.5)", "distance_to_the_next_conduction_band_eV": 0.08, "hole_mass_mₑ": 31, "hole_masses_by_direction_mₑ": {"at 5° from a": 15, "at 9° from b": 35, "normal to the ab plane": "over 50"}, "hole_density_of_states_mass_mₑ": 11, "effective_density_of_valence_states_at_300_K_per_cm3": 9.1e+20, "valence_top_at": "zone-boundary point k = (0.5, −0.5, 0)", "distance_to_the_next_valence_band_eV": 0.09}, "ground_state": {"method": "r²SCAN+rVV10", "program": "dft", "energy_above_hull_meV_per_atom": 199, "magnetic_order": "none"}, "notes_on_the_results": {"notes": ["The valence band comes within 0.02 eV of its top at the zone-boundary point k = (0.5, 0.5, −0.5) too.", "Holes, whose edge lies at the zone-boundary point k = (0.5, −0.5, 0): 15.4 mₑ at 5° from a, 35.2 at 9° from b and 460 normal to the ab plane, with a harmonic mean of 31.4. Their band comes within 0.02 eV of that edge at the zone-boundary point k = (0.5, 0.5, −0.5), where the gap counts as direct. Their density-of-states mass, with all bands and valleys, is 10.9 mₑ. At the edge's own wavevector, the next band lies 0.27 eV lower. Among the states within 0.1 eV of the edge, that vertical distance falls to about 0.09 eV."], "on_the_method": {"known_error": "We have no test on crystals of molecules or on bands as narrow as its electrons' and holes', whose masses depend strongly on the functional, and whose real carriers often hop as small polarons."}}, "run_times": {"this_property": ["r²SCAN+rVV10 single point with band energies, 4 runs (66 atoms, 16 k-points): from 18 s (bands at 50 k-points) to 55 s (bands at 320 k-points) on 16 vCPUs (AMD EPYC), summing to 2.4 min.", "BoltzTraP2, band interpolation and Boltzmann transport (66 atoms, 6 bands, 303 irreducible k-points): 3 s on 4 vCPUs (AMD EPYC).", "Together these used 38 vCPU-minutes."]}}